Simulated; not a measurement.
{"formula": "Y2CBr2", "space_group": "R-3m", "property": "orbital make-up of the electronic states", "method": {"name": "r²SCAN+rVV10, with Löwdin's projections of the states", "program": "our DFT code", "known_error": "In our tests on 61 crystals, our DFT code and VASP agreed within 0.05 eV on a centre and 1 point on a share nine times in ten, but another choice of orbitals often changes a share by 10 to 60% of itself, and typically moves a centre by 0.1 eV, or by 0.3 for an early metal's d and 0.7 for a metal's p."}, "notes": ["Our DFT code projects the states on free atoms' orbitals, made orthogonal by Löwdin's method, and our own script averages over energy, so counts and shares are approximate.", "A shell's centre is the mean energy of the middle 80% of its filled states, over all its element's atoms, and its marks are the means around their 10% and 90% points. Its count includes its share of the bonds, so a formally empty shell has one too.", "Energies are from the valence-band top, and states are counted down to −17 eV. A shell may have gaps between its marks, so its centre is a mean and needn't be a level. Weight in a distant band can pull a mark far out, and the centre too.", "The shares of the highest filled and the lowest empty state are means over any states that are degenerate with them. Those within 0.3 eV can differ, since a flatter band nearby can outweigh that state.", "The rest of the states lies in shells that aren't named, such as most elements' outer s, or in no orbital, as between the atoms. Most metals' empty p shells aren't projected on, so their neighbours' counts and shares take in part of that weight.", "The d shell of Y is wide enough to take in part of the neighbours' states, so its weight in the filled states can be too high.", "These states are calculated without spin–orbit coupling, which would split Br 4p.", "The remaining notes are on the crystal's structure and ground state.", "The gap in r²SCAN+rVV10 is typically 20 to 30% too narrow, by our tests."], "structure": {"cell": {"a": 3.75, "c": 29.093}, "sites": [["Y", "6c", 0, 0, 0.3791], ["C", "3a", 0, 0, 0], ["Br", "6c", 0, 0, 0.2216]], "relaxed_in": "r²SCAN+rVV10", "starting_structure": "a calculated one from the Materials Cloud three-dimensional crystals database, as copied in the data set Massive Atomic Diversity"}, "values": {"filled_shells": {"Y 4d": {"electrons_per_atom": 1.8, "centre_eV": null, "lower_mark_eV": null, "upper_mark_eV": -0.2}, "C 2p": {"electrons_per_atom": 3.5, "centre_eV": -0.55, "lower_mark_eV": -1.4, "upper_mark_eV": -0.1}, "Br 4p": {"electrons_per_atom": 5.3, "centre_eV": -3.2, "lower_mark_eV": -4.2, "upper_mark_eV": -2.0}}, "shares_within_0.3_eV_of_the_valence_band_top_percent": {"C 2p": 60, "Y 4d": 32, "Br 4p": 6, "the rest": 3}, "shares_within_0.3_eV_of_the_conduction_band_bottom_percent": {"Y 4d": 92, "Br 4p": 4, "C 2p": 2, "the rest": 2}, "shares_of_the_highest_filled_state_percent": {"C 2p": 53, "Y 4d": 27, "Br 4p": 19, "the rest": 1}, "shares_of_the_lowest_empty_state_percent": {"Y 4d": 95, "Br 4p": 3, "the rest": 2}}, "ground_state": {"method": "r²SCAN+rVV10", "program": "our DFT code", "energy_above_hull_meV_per_atom": 0, "magnetic_order": "none"}, "notes_on_the_results": {"notes": ["Part of Y 4d lies far down, among the s bands, which pull its lower mark down to −9.5 eV, and can pull its centre too, which comes out at −2.34 eV, so neither is given as a value."]}, "run_times": {"this_property": ["Our DFT code, r²SCAN+rVV10 single point with density of states (5 atoms, 8×8×8 k-mesh, 17×17×17 k-mesh for the density of states): 9 s on 16 vCPUs (AMD EPYC)."]}}